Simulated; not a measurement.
{"formula": "Cs2RbScF6", "space_group": "Fm-3m", "property": "effective masses", "method": {"name": "r²SCAN without spin–orbit coupling or phonons, as the bare bands' conductivity masses, averaged over each edge's carriers at 300 K", "program": "The DFT code and BoltzTraP2 26.3.1", "known_error": "We have no test on bands as narrow as its holes', whose masses depend strongly on the functional, and whose real carriers often hop as small polarons, while in our tests the electrons' masses of 12 semiconductors were 8% off HSE06's."}, "notes": ["The distance to the next band is the least at one k-point, among the states within 0.1 eV of the edge.", "The remaining notes are on the crystal's structure and ground state.", "The gap of a halide in r²SCAN is typically 25 to 35% too narrow, by our tests."], "values": {"electron_mass_mₑ": 0.48, "electron_density_of_states_mass_mₑ": 0.48, "effective_density_of_conduction_states_at_300_K_per_cm3": 8.2e+18, "conduction_bottom_at": "Γ", "distance_to_the_next_conduction_band_eV": 0.25, "hole_mass_mₑ": 21, "hole_density_of_states_mass_mₑ": 39, "effective_density_of_valence_states_at_300_K_per_cm3": 6.1e+21, "valence_top_at": "Γ", "distance_to_the_next_valence_band_eV": 0.0}, "structure": {"cell": {"a": 9.372}, "sites": [["Cs", "8c", 0.25, 0.25, 0.25], ["Rb", "4a", 0, 0, 0], ["Sc", "4b", 0.5, 0.5, 0.5], ["F", "24e", 0.2847, 0, 0]], "relaxed_in": "r²SCAN", "starting_structure": "a calculated one from the Materials Project"}, "ground_state": {"method": "r²SCAN", "program": "dft", "energy_above_hull_meV_per_atom": 0, "magnetic_order": "none"}, "notes_on_the_results": {"notes": ["Three bands meet at the valence top, to within 5 meV."]}, "run_times": {"this_property": ["r²SCAN single point with band energies, 3 runs (10 atoms, 4×4×4 k-mesh): from 8 s (bands at 20 k-points) to 15 s (bands at 97 k-points) on 4 vCPUs (AMD EPYC), summing to 33 s.", "r²SCAN single point with band energies, 2 runs (10 atoms, 4×4×4 k-mesh, bands at 320 k-points): 10 s each on 16 vCPUs (AMD EPYC).", "BoltzTraP2, band interpolation and Boltzmann transport (10 atoms, 13 bands, 149 irreducible k-points): 8 s on 4 vCPUs (Intel Xeon).", "Together these used 8.1 vCPU-minutes."]}}